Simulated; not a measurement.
{"formula": "Ti5Ga2P2", "space_group": "Cmce", "property": "relaxed structure and formation energy", "method": {"name": "r²SCAN", "program": "dft", "known_error": "On compounds other than oxides and halides in our tests, it missed measured formation enthalpies by 0.06 eV per atom and volumes by 1.6% on average. Its competing phases and elements may have used any of our builds. Put on one zero, their energies agreed within 0.13 meV per atom in nine of ten, but about one magnetic run in fifty ended in another state."}, "notes": ["A learned potential took the relaxation's first steps, and DFT finished it. No distortion of lower symmetry was looked for, except any that an order of spins or orbitals brings, so the crystal may be unstable against one.", "The hull is built from a list of measured and predicted phases of these elements, in the same method. Most of those were relaxed by a learned potential and then loosely by DFT, which in a few left the potential's cell as it was.", "In our tests the cohesive energies of 22 transition metals missed by 0.4 eV per atom on average, and a compound carries its elements' errors in proportion.", "The states at the Fermi level are averaged over about 0.1 eV.", "A label such as Ti1 counts that element's sites, in the structure's order.", "Our list of phases has no other structure of this formula, so none was compared."], "structure": {"cell": {"a": 12.77, "b": 6.658, "c": 6.54}, "sites": [["Ti", "4a", 0, 0, 0], ["Ti", "16g", 0.124, 0.1679, 0.3337], ["Ga", "8d", 0.2131, 0, 0], ["P", "8f", 0, 0.1324, 0.6342]], "relaxed_in": "r²SCAN", "before_relaxation": {"source": "a calculated one from the Alexandria database", "space_group": "Cmce", "cell": {"a": 12.863, "b": 6.669, "c": 6.554}, "sites": [["Ti", "4a", 0, 0, 0], ["Ti", "16g", 0.1233, 0.1686, 0.333], ["Ga", "8d", 0.2139, 0, 0], ["P", "8f", 0, 0.1319, 0.6337]]}}, "values": {"formation_energy_eV_per_atom": -0.86, "energy_above_hull_meV_per_atom": 88, "cohesive_energy_eV_per_atom": 4.85, "band_gap_eV": 0.0, "states_at_fermi_level_per_eV_per_atom": 0.81, "unenhanced_sommerfeld_coefficient_mJ_per_K2_per_mol_of_atoms": 1.91, "density_g_per_cm3": 5.26, "volume_Å3_per_atom": 15.45, "magnetic_order": "none", "dimensions_of_bonding": 3, "is_polar": false, "nearest_neighbours_Å": {"Ti–P": 2.44, "Ti–Ga": 2.6}, "neighbours": {"Ti1": "4 P (2 at 2.55 and 2 at 2.60 Å), 2 Ga at 2.72 Å and 8 Ti (4 at 2.92 and 4 at 2.93 Å)", "Ti2": "3 P (1 at 2.44, 1 at 2.53 and 1 at 2.56 Å), 3 Ga (1 at 2.60, 1 at 2.70 and 1 at 2.71 Å) and 9 Ti at 2.92 to 3.50 Å", "Ga": "7 Ti at 2.60 to 2.72 Å", "P": "8 Ti at 2.44 to 2.60 Å and 1 P at 2.49 Å"}, "shortest_distances_of_other_pairs_Å": {"Ga–Ga": 3.4}, "lowest_mixture_of_other_formulas": [{"formula": "Ti7P4", "space_group": "C2/m", "share_of_atoms": 0.611, "formation_energy_eV_per_atom": -1.225, "structure_is_from": "the Materials Project"}, {"formula": "Ti2Ga3", "space_group": "P4/m", "share_of_atoms": 0.278, "formation_energy_eV_per_atom": -0.507, "structure_is_from": "the Materials Project"}, {"formula": "TiGa", "space_group": "P4/mmm", "share_of_atoms": 0.111, "formation_energy_eV_per_atom": -0.527, "structure_is_from": "the Materials Project"}], "energy_above_that_mixture_meV_per_atom": 88}, "notes_on_the_results": {"notes": ["Through its 4 P, Ti1 shares edges with 8 Ti, and corners with 12 Ti (Ti–P–Ti 130 to 140°). Through its 3 P, Ti2 shares a face with 1 Ti, edges with 4 Ti, and corners with 10 Ti (Ti–P–Ti 88 to 141°). That count leaves out Ga.", "The formation energy is relative to ω-Ti (lower in r²SCAN than its usual form), α-Ga and black P (measured enthalpies usually start from red P or else from white P, which lies higher).", "No lower state came from starting with parallel or opposed spins."]}, "run_times": {"relaxation_and_ground_state": ["The learned potential PET-MAD, first guess at the structure, which DFT may not use (18 atoms): 17 s on 4 vCPUs (AMD EPYC).", "r²SCAN single point, 2 runs (18 atoms): 18 s (128 k-points, light settings) and 68 s (36 k-points, spin-polarised) on 4 vCPUs (Intel Xeon).", "r²SCAN single point, 16 runs (18 atoms): from 8 s to 34 s (both of those: 128 k-points, spin-polarised, light settings) on 16 vCPUs, summing to 4.7 min.", "r²SCAN relaxation (18 atoms, 128 k-points, 6 steps): 23 s on 16 vCPUs (Intel Xeon).", "r²SCAN single point with band energies (18 atoms, 180 k-points, bands at 137 k-points): 21 s on 16 vCPUs (Intel Xeon).", "Together these used 93 vCPU-minutes."]}}